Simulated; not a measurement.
{"material": "W(110) on MoB(112) (α-MoB structure)", "family": "metal films on borides", "design": {"metal": "W(110)", "substrate": "MoB(112)"}, "interface": "W(110) on MoB(112) (α-MoB structure)", "metal_structure": "bcc", "model": "A clean film on a clean face, at 0 K. It is strained to a common cell with at least six of its atoms to a layer, and never to a smaller one or a multiple of that, even where the two lattices match, so it usually meets the face at many different sites. The work of adhesion is the work to part them, or twice the metal's surface energy if that is less. The contact angle follows from it by the Young–Dupré equation.", "method": "r²SCAN+rVV10 with PAW at 450 eV, in the DFT code. The learned potential PET-MAD searched for the face's reconstruction and the film's placing, and DFT relaxed the lowest that it found, with the ceramic's lower half held and the film's outer layers rigid. There is no dipole correction. Each material's crystal and surface energy, and an insulator's band edges, were calculated once beforehand, and aren't among this design's timed runs.", "check_against_measurements": {"summary": "The work of adhesion was compared with published wetting, mostly read at second hand (Samsonov 1973, Passerone 2006 and 2007, and others). Nearly all is of liquid drops, whose works were divided by 0.78, the median ratio of the liquids' measured tensions to the calculated surface energies. On 18 pairs, changes were 1.21 J/m² off, against 1.36 for predicting none. All 18 were calculated to wet fully, though 13 were measured at over 90°, perhaps on oxidised faces. Each value is then twice the metal's surface energy, whatever the substrate. With one disputed pair, Cu on TiB₂, the method is no better than predicting no change. The height is unchecked. Those pairs are all on TiB₂, ZrB₂ and HfB₂, so the other borides are unchecked, as are films of Sb, Bi and compounds.", "properties": {"work of adhesion": {"bar": "missed, with an error in a change of 1.21 J/m² where at most 0.45 was allowed, and 55% of signs right where 80% were needed", "least_change_taken_as_resolved": "1.3 J/m²"}}}, "work_of_adhesion_J_per_m2": 5.43, "work_to_part_J_per_m2": 5.43, "work_to_part_before_sides_relax_J_per_m2": 6.19, "work_to_part_by_PET_MAD_J_per_m2": 4.73, "given_back_as_sides_relax_J_per_m2": {"film": 0.33, "ceramic": 0.42}, "contact_angle_degrees": 67, "metal_surface_energy_J_per_m2": 3.91, "ceramic_surface_energy_mean_of_both_faces_J_per_m2": 3.06, "first_layer_above_highest_ceramic_atom_angstrom": 1.76, "first_layer_to_nearest_ceramic_atom": {"W–B": {"least_angstrom": 2.2, "mean_angstrom": 2.43, "film_atoms": 11, "film_atoms_near_the_least": 8, "near_means_within_angstrom": 0.35}, "W–Mo": {"least_angstrom": 2.53, "mean_angstrom": 2.75, "film_atoms": 11, "film_atoms_near_the_least": 9, "near_means_within_angstrom": 0.35}}, "in_the_top_angstrom_of_a_cell_of_the_bare_face": "4 B and 4 Mo", "area_angstrom2": 77.0, "film_principal_strains": [0.0614, -0.067], "angle_as_laid_between_film_shortest_in_plane_bond_and_face_shortest_repeat_degrees": 33.5, "k_mesh": [6, 2, 1], "crystals": ["MoB is indexed in I41/amd, with a = 3.111 Å, c = 16.931 Å, as DFT relaxed it. It started from the Crystallography Open Database's entry 9008953, which PET-MAD relaxed first."], "structure_relaxed_by_PET_MAD": {"cell_angstrom": [[4.4, 0.0, 0.0], [0.0, 17.493, 0.0], [0.0, 0.0, 26.81]], "elements": ["B", "B", "B", "B", "Mo", "Mo", "Mo", "Mo", "Mo", "Mo", "Mo", "Mo", "B", "B", "B", "B", "B", "B", "B", "B", "Mo", "Mo", "Mo", "Mo", "Mo", "Mo", "Mo", "Mo", "B", "B", "B", "B", "B", "B", "B", "B", "Mo", "Mo", "Mo", "Mo", "Mo", "Mo", "Mo", "Mo", "B", "B", "B", "B", "B", "B", "B", "B", "Mo", "Mo", "Mo", "Mo", "Mo", "Mo", "Mo", "Mo", "B", "B", "B", "B", "W", "W", "W", "W", "W", "W", "W", "W", "W", "W", "W", "W", "W", "W", "W", "W", "W", "W", "W", "W", "W", "W", "W", "W", "W", "W", "W", "W", "W", "W", "W", "W", "W", "W", "W", "W", "W", "W", "W", "W", "W", "W", "W", "W"], "positions_angstrom": [[3.287, 6.449, 5.5], [3.287, 15.196, 5.5], [0.013, 2.076, 5.5], [0.013, 10.822, 5.5], [2.21, 2.667, 5.799], [2.21, 11.414, 5.799], [1.09, 7.04, 5.798], [1.09, 15.786, 5.798], [3.294, 0.04, 6.126], [3.294, 8.787, 6.126], [0.007, 4.414, 6.125], [0.007, 13.161, 6.125], [2.228, 5.077, 5.868], [2.228, 13.824, 5.868], [1.072, 0.704, 5.869], [1.072, 9.451, 5.869], [1.094, 5.819, 7.602], [1.094, 14.566, 7.602], [2.205, 1.445, 7.602], [2.205, 10.192, 7.602], [0.027, 2.12, 7.812], [0.027, 10.866, 7.812], [3.273, 6.493, 7.812], [3.273, 15.239, 7.812], [1.1, 8.232, 8.207], [1.1, 16.979, 8.207], [2.2, 3.859, 8.207], [2.2, 12.606, 8.207], [0.0, 4.54, 8.384], [0.0, 13.287, 8.384], [3.3, 0.167, 8.384], [3.3, 8.913, 8.384], [3.315, 5.271, 9.731], [3.267, 14.016, 9.763], [-0.03, 0.901, 9.757], [0.046, 9.636, 9.768], [2.181, 1.586, 9.903], [2.246, 10.306, 9.922], [1.117, 5.955, 9.895], [1.052, 14.692, 9.929], [3.353, 7.673, 10.387], [3.223, 16.461, 10.383], [0.009, 3.322, 10.321], [0.024, 12.067, 10.407], [2.21, 4.015, 10.496], [2.201, 12.761, 10.54], [1.16, 8.354, 10.536], [1.03, 17.169, 10.529], [1.14, 4.719, 11.892], [1.064, 13.501, 12.046], [2.108, 0.393, 11.932], [2.331, 9.043, 11.99], [-0.091, 1.063, 12.147], [0.136, 9.732, 12.106], [3.351, 5.373, 12.055], [3.228, 14.18, 12.081], [1.209, 7.039, 12.398], [0.989, 15.94, 12.393], [2.173, 2.773, 12.354], [2.256, 11.438, 12.37], [0.032, 3.44, 12.566], [0.017, 12.266, 12.815], [3.427, 7.759, 12.793], [3.141, 16.584, 12.735], [6.97, 12.566, 14.636], [4.658, 14.061, 14.56], [6.697, 15.608, 14.677], [4.263, 17.197, 14.681], [6.317, 18.687, 14.5], [3.856, 20.337, 14.606], [5.603, 22.196, 14.273], [3.203, 23.782, 14.596], [5.107, 25.396, 14.725], [2.736, 26.879, 14.407], [4.821, 10.974, 14.623], [2.717, 10.925, 16.84], [4.751, 12.505, 16.859], [6.785, 14.069, 16.88], [4.413, 15.649, 16.864], [6.396, 17.267, 16.861], [3.998, 18.851, 16.844], [5.978, 20.447, 16.739], [3.522, 22.054, 16.752], [5.498, 23.645, 16.816], [3.052, 25.267, 16.853], [5.085, 26.865, 16.865], [6.944, 12.507, 19.075], [4.544, 14.097, 19.075], [6.544, 15.688, 19.075], [4.144, 17.278, 19.075], [6.144, 18.868, 19.075], [3.744, 20.459, 19.075], [5.744, 22.049, 19.075], [3.344, 23.639, 19.075], [5.344, 25.23, 19.075], [2.944, 26.82, 19.075], [4.944, 10.917, 19.075], [2.744, 10.917, 21.31], [4.744, 12.507, 21.31], [6.744, 14.097, 21.31], [4.344, 15.688, 21.31], [6.344, 17.278, 21.31], [3.944, 18.868, 21.31], [5.944, 20.458, 21.31], [3.544, 22.049, 21.31], [5.544, 23.639, 21.31], [3.144, 25.23, 21.31], [5.144, 26.82, 21.31]]}, "structure_relaxed_by_DFT": {"cell_angstrom": [[4.4, 0.0, 0.0], [0.0, 17.493, 0.0], [0.0, 0.0, 26.81]], "elements": ["B", "B", "B", "B", "Mo", "Mo", "Mo", "Mo", "Mo", "Mo", "Mo", "Mo", "B", "B", "B", "B", "B", "B", "B", "B", "Mo", "Mo", "Mo", "Mo", "Mo", "Mo", "Mo", "Mo", "B", "B", "B", "B", "B", "B", "B", "B", "Mo", "Mo", "Mo", "Mo", "Mo", "Mo", "Mo", "Mo", "B", "B", "B", "B", "B", "B", "B", "B", "Mo", "Mo", "Mo", "Mo", "Mo", "Mo", "Mo", "Mo", "B", "B", "B", "B", "W", "W", "W", "W", "W", "W", "W", "W", "W", "W", "W", "W", "W", "W", "W", "W", "W", "W", "W", "W", "W", "W", "W", "W", "W", "W", "W", "W", "W", "W", "W", "W", "W", "W", "W", "W", "W", "W", "W", "W", "W", "W", "W", "W"], "positions_angstrom": [[3.287, 6.449, 5.5], [3.287, 15.196, 5.5], [0.013, 2.076, 5.5], [0.013, 10.822, 5.5], [2.21, 2.667, 5.799], [2.21, 11.414, 5.799], [1.09, 7.04, 5.798], [1.09, 15.786, 5.798], [3.294, 0.04, 6.126], [3.294, 8.787, 6.126], [0.007, 4.414, 6.125], [0.007, 13.161, 6.125], [2.228, 5.077, 5.868], [2.228, 13.824, 5.868], [1.072, 0.704, 5.869], [1.072, 9.451, 5.869], [1.094, 5.819, 7.602], [1.094, 14.566, 7.602], [2.205, 1.445, 7.602], [2.205, 10.192, 7.602], [0.027, 2.12, 7.812], [0.027, 10.866, 7.812], [3.273, 6.493, 7.812], [3.273, 15.239, 7.812], [1.1, 8.232, 8.207], [1.1, 16.979, 8.207], [2.2, 3.859, 8.207], [2.2, 12.606, 8.207], [0.0, 4.54, 8.384], [0.0, 13.287, 8.384], [3.3, 0.167, 8.384], [3.3, 8.913, 8.384], [3.328, 5.271, 9.722], [3.286, 14.003, 9.736], [-0.036, 0.892, 9.739], [0.033, 9.631, 9.74], [2.174, 1.577, 9.89], [2.238, 10.307, 9.908], [1.126, 5.956, 9.876], [1.064, 14.686, 9.902], [3.357, 7.666, 10.376], [3.236, 16.439, 10.368], [0.015, 3.308, 10.315], [0.021, 12.052, 10.398], [2.212, 4.016, 10.484], [2.203, 12.758, 10.531], [1.168, 8.36, 10.531], [1.044, 17.158, 10.512], [1.146, 4.714, 11.883], [1.09, 13.49, 11.983], [2.096, 0.381, 11.915], [2.308, 9.031, 11.952], [-0.111, 1.061, 12.088], [0.104, 9.746, 12.057], [3.357, 5.372, 12.023], [3.259, 14.179, 12.031], [1.198, 7.038, 12.4], [0.976, 15.938, 12.382], [2.198, 2.783, 12.329], [2.282, 11.437, 12.364], [0.035, 3.445, 12.561], [0.023, 12.284, 12.793], [3.432, 7.784, 12.77], [3.126, 16.61, 12.719], [6.921, 12.618, 14.611], [4.62, 14.095, 14.563], [6.671, 15.636, 14.651], [4.252, 17.233, 14.652], [6.295, 18.72, 14.487], [3.82, 20.376, 14.594], [5.606, 22.226, 14.295], [3.225, 23.803, 14.559], [5.095, 25.438, 14.706], [2.715, 26.923, 14.398], [4.794, 10.995, 14.613], [2.688, 10.958, 16.807], [4.719, 12.544, 16.82], [6.765, 14.11, 16.855], [4.391, 15.689, 16.836], [6.372, 17.305, 16.828], [3.979, 18.878, 16.82], [5.96, 20.473, 16.716], [3.505, 22.083, 16.719], [5.501, 23.669, 16.784], [3.039, 25.298, 16.808], [5.064, 26.896, 16.831], [6.931, 12.536, 19.045], [4.531, 14.126, 19.045], [6.531, 15.717, 19.045], [4.131, 17.307, 19.045], [6.131, 18.897, 19.045], [3.731, 20.488, 19.045], [5.731, 22.078, 19.045], [3.331, 23.668, 19.045], [5.331, 25.259, 19.045], [2.931, 26.849, 19.045], [4.931, 10.946, 19.045], [2.731, 10.946, 21.28], [4.731, 12.536, 21.28], [6.731, 14.126, 21.28], [4.331, 15.717, 21.28], [6.331, 17.307, 21.28], [3.931, 18.897, 21.28], [5.931, 20.488, 21.28], [3.531, 22.078, 21.28], [5.531, 23.668, 21.28], [3.131, 25.259, 21.28], [5.131, 26.849, 21.28]]}, "run_times": ["search of a film's placings with PET-MAD (108 atoms): 95 s on 16 vCPUs (AMD EPYC).", "r²SCAN+rVV10 relaxation of a slab, 5 runs (44 to 108 atoms): 78 to 293 s each on 16 vCPUs (AMD EPYC, Intel Xeon)."]}